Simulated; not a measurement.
{"title": "Sn dissolved in Zr", "series": ["Guests in Zr, on the host's site", "Sn in elemental metals, on the host's site"], "method": "Plane-wave PAW DFT in our DFT code, in a neutral periodic cell of the ideal crystal, of fixed size, at 0 K, with no zero-point energy or spin–orbit coupling. The learned potential PET-MAD-S 1.6 proposed starting structures, and gives none of the values. r²SCAN relaxed them with quicker settings: a 2×2×2 k-mesh, a smearing of 0.2 eV, coarser grids, larger cores for a host's late metals, and plane waves that fade out around 390 eV. r²SCAN's energies are single points at those structures, on a 5×5×4 mesh (interpolated from a coarser one) with that cutoff at 390 eV and a search for lower electronic and magnetic states, and are extrapolated from a smearing of 0.1 eV to none. PBEsol, RPBE and optB86b-vdW gave single points on the coarse mesh, with spin only where r²SCAN has moments and with those structures stretched to each one's own lattice, and take r²SCAN's correction for the mesh.", "definitions": "A solution energy is that of putting one guest atom in the crystal, and is positive where that costs energy. The guest comes from white (β) Sn. A removed host atom joins the host. A relaxation volume is by how much the defect would swell the crystal at a fixed shape (which the bulk modulus also assumes), from the cell's pressure. The strain energy is roughly what that swelling would take off the solution energy, and hasn't been taken off. A route's highest saddle includes the making of any vacancy, and so is its activation energy in equilibrium, along its easiest direction. Routes and sites that aren't listed aren't compared, and may be lower.", "known_errors": "These solution energies haven't been checked against measurements. In metals, solutes' activation energies by vacancies were on average 6% off the measured ones, and their differences 74%. That misses our mark for the differences. In tests, a final mesh 1.6 times as dense moved 9 solution energies by 0.03 eV on average (0.9% of their size, and 0.06 eV at most). Cells of twice the size moved 15 solution energies by 0.05 eV on average (1.4% of their size, and 0.19 eV at most). VASP in our DFT code's place moved 9 solution energies by 0.01 eV on average (0.3% of their size, and 0.03 eV at most).", "host": {"name": "Zr", "structure": "hexagonal close-packed", "space_group": "P6_3/mmc (194)", "r²SCAN lattice constants, Å": [3.245, 3.245, 5.155], "r²SCAN bulk modulus, GPa": 95, "supercell": "96 sites, at least 12.98 Å from their images"}, "sites": {"on the Zr site": {"solution energy, eV": {"r²SCAN": -1.42, "PBEsol": -1.39, "RPBE": -1.17, "optB86b-vdW": -1.28}, "agreement": "r²SCAN, PBEsol, RPBE and optB86b-vdW put it from -1.42 to -1.17 eV, a spread of 18% of r²SCAN's value.", "in r²SCAN": {"guest's nearest atoms' distances, Å": {"Zr": [3.16, 3.16, 3.16, 3.16, 3.16, 3.16, 3.21, 3.21, 3.21, 3.21, 3.21, 3.21]}, "guest's moment, μB": 0.0, "relaxation volume, Å³": -4.4, "those distances in the perfect crystal, Å": {"Zr": [3.19, 3.19, 3.19, 3.19, 3.19, 3.19, 3.24, 3.24, 3.24, 3.24, 3.24, 3.24]}, "guest's distance from the site, Å": 0.0, "largest move of a host atom, Å": 0.05, "strain energy of the fixed cell, eV": 0.0, "atoms around the guest (x y z from it, Å)": "Zr 0.00 1.84 2.56; Zr -1.59 -0.92 2.57; Zr 0.01 1.84 -2.57; Zr -1.60 -0.92 -2.56; Zr 1.60 -0.93 -2.56; Zr 1.60 -0.92 2.56; Zr -1.58 -2.79 0.00; Zr 1.63 2.76 0.00; Zr -1.63 2.76 0.00; Zr 3.21 0.03 0.00; Zr 1.58 -2.80 0.00; Zr -3.21 0.03 0.00"}}}, "compared": {"each route's highest saddle over the guest on its lowest site, eV": {"by vacancies": {"r²SCAN": 3.13, "PBEsol": 3.03, "RPBE": 2.79, "optB86b-vdW": 2.96}}}, "run_times": ["r²SCAN relaxation of the perfect supercell, in our DFT code (96 atoms): 91 s on 16 vCPUs (AMD EPYC).", "r²SCAN single points at the full cutoff, on the fine mesh with a search for lower electronic states, and on the coarse mesh, in our DFT code (96 atoms): 557 s on 16 vCPUs (AMD EPYC).", "single points in PBEsol, RPBE, optB86b-vdW, in our DFT code (96 atoms): 147 s on 8 vCPUs (AMD EPYC).", "relaxations of a reference crystal or molecule in each functional, in our DFT code, 4 runs (2 to 4 atoms): 6 to 49 s each on 8 vCPUs (AMD EPYC).", "a search for single sites' forms with the learned potential PET-MAD-S 1.6, which only proposes structures (96 atoms): 48 s on 4 vCPUs (AMD EPYC).", "r²SCAN relaxations of one site, in our DFT code (96 atoms): 130 s on 8 vCPUs (AMD EPYC).", "r²SCAN single points at the full cutoff, on the fine mesh with a search for lower electronic states, and on the coarse mesh, in our DFT code (96 atoms): 33 s on one H100.", "single points in PBEsol, RPBE, optB86b-vdW, in our DFT code (96 atoms): 13 s on one H100."]}